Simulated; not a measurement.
{"formula": "Mg5Ni", "space_group": "C2/m", "property": "Bader charges", "method": {"name": "r²SCAN, with Bader's analysis of an all-electron density by linearised augmented plane waves (LAPW), on the structure that was relaxed by PAW", "program": "The DFT code, after a first analysis in the DFT code", "known_error": "LAPW is used since a first analysis by PAW showed a very flat density between the atoms. There a small change of the density can create, remove or multiply the electrons outside the atoms, and the DFT code warns that even a small error or strain can change an atom's charge by over 1 e. We give no figure for LAPW's own error, and these values are for one functional, one volume and one k-mesh, and for its default basis. A larger basis can still change or remove a faint maximum."}, "notes": ["Sites are numbered by element in the order of the structure's list, and are given only where an element's atoms differ by 0.05 e or more.", "A Bader charge is not an oxidation state: in a salt it's usually smaller, and in an alloy it also counts how the atoms share the space.", "Our own script averages the atoms' charges, and gives any maximum of the density on a bond between two like atoms of a non-metal or metalloid to those atoms.", "Electrons between the atoms, as in an electride, count as an atom's unless the density has a maximum there."], "structure": {"cell": {"a": 10.591, "b": 3.218, "c": 7.225, "beta": 110.32}, "sites": [["Mg", "2a", 0, 0, 0], ["Mg", "4i", 0.3361, 0, 0.2067], ["Mg", "4i", 0.3606, 0, 0.6378], ["Ni", "2c", 0, 0, 0.5]], "relaxed_in": "r²SCAN", "starting_structure": "a calculated one from the Alexandria database"}, "values": {"mean_charges_e": {"Mg": 0.94, "Ni": -4.72}, "charges_of_unlike_sites_e": {"Mg1": -0.09, "Mg2": 1.14, "Mg3": 1.26}, "mean_basin_volumes_Å3": {"Mg": 12.5, "Ni": 53.0}}, "ground_state": {"method": "r²SCAN", "program": "dft", "energy_above_hull_meV_per_atom": 40, "magnetic_order": "none"}, "notes_on_the_results": {"notes": ["LAPW finds no maxima of the density that belong to no atom, but a small change of the density could create some.", "A run by PAW on the same build, with a cutoff of 700 eV, has no electrons outside the atoms, and the same charges within 0.04 e."]}, "run_times": {"this_property": ["r²SCAN single point with Bader charges (6 atoms, 800 k-points): 47 s on 4 vCPUs (AMD EPYC).", "r²SCAN all-electron LAPW single point with Bader charges (6 atoms, 800 k-points): 1.8 min on 4 vCPUs (Intel Xeon).", "r²SCAN single point with Bader charges (6 atoms, 800 k-points, 700 eV cutoff): 29 s on 4 vCPUs (Intel Xeon).", "Together these used 12 vCPU-minutes."]}}